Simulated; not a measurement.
{"formula": "Sr2Au5Sn2", "space_group": "C2/m", "property": "optical response and colour of a metal", "method": {"name": "r²SCAN", "program": "dft", "known_error": "In our tests on 21 metals, its reflectance near 633 nm missed the measured one by 4 percentage points in the median, but by 19 to 28 in copper, TiN and AuAl₂, and in an earlier test by 38 in VN."}, "notes": ["The spectrum is that of independent particles, without local fields or spin–orbit coupling. The free electrons' damping isn't calculated, but taken as 0.1 eV. The transitions between bands are smeared by 0.1 eV, and their lifetimes, which would smooth peaks and dips, are left out.", "A reflectance is a flat surface's at normal incidence, and the colour is that of its mirror reflection in daylight. They and ε are means over polarisations. The film is free-standing and has that mean ε, and the sunlight is AM1.5G. The sphere is far smaller than the wavelength, and a value for a range is a mean over photon energy.", "r²SCAN puts the filled d bands of Au too high, so any transitions from them begin too low, in a true metal by some tenths of an eV.", "The lowest plasmon is taken as the first energy at which ε₁ rises through zero with an ε₂ under 2, or under 5 if that zero is sharp. The strongest peak of energy loss can lie far higher. Over 8 eV ε₁ often grazes zero, so the plasmon can be many eV wide, and another zero could have counted. Its energy hasn't been tested against measurement."], "values": {"unscreened_plasma_energy_of_free_electrons_eV": 3.53, "least_unscreened_plasma_energy_over_polarisations_eV": 3.31, "polarisation_of_plasmon_and_onset": "in the direction in which the crystal conducts best", "lowest_plasmon_eV": 10.0, "interband_onset_eV": null, "reflectance_percent": {"450 nm": 55, "550 nm": 56, "633 nm": 60, "650 nm": 60}, "permittivity_at_633_nm": {"ε1": -7.1, "ε2": 17}, "interband_ε2": {"0.5 eV": 61, "0.75 eV": 45, "1 eV": 37, "1.25 eV": 31, "1.5 eV": 23, "2 eV": 16, "3 eV": 8.3, "5 eV": 4.8}, "plasmonic_quality_−ε1/ε2_at_633_nm": 0.43, "colour_CIELAB": {"L*": 80, "a*": 2, "b*": 3, "C*": 3}, "sunlight_absorbed_by_an_opaque_piece_percent": 38, "daylight_through_a_10_nm_film_percent": 30, "width_of_hyperbolic_range_eV": 0.0, "absorption_of_a_small_sphere_in_water_um2_per_um3": {"400 to 700 nm": 23, "700 to 1350 nm": 5.3}, "mean_interband_ε2_from_800_to_2500_nm": 38}, "structure": {"cell": {"a": 14.653, "b": 4.816, "c": 7.257, "beta": 116.78}, "sites": [["Sr", "4i", 0.3382, 0, 0.9272], ["Au", "2a", 0, 0, 0], ["Au", "4i", 0.091, 0, 0.7426], ["Au", "4i", 0.3332, 0, 0.3872], ["Sn", "4i", 0.1353, 0, 0.4089]], "relaxed_in": "r²SCAN", "starting_structure": "a calculated one from the Alexandria database"}, "ground_state": {"method": "r²SCAN", "program": "dft", "energy_above_hull_meV_per_atom": 111, "magnetic_order": "none"}, "notes_on_the_results": {"notes": ["The free electrons' plasma energy is 3.53 eV (3.9 at 17° from c, 3.4 along b and 3.3 at 44° from a). The plasmon is given for light polarised in the direction in which the crystal conducts best. With the transitions between bands, the lowest plasmon lies at 10.00 eV, where that polarisation's ε₁ rises through zero and ε₂, with the free electrons' part, is 1.4.", "For light polarised in the direction in which the crystal conducts best, the ε₂ of the transitions between bands is already over 1 at 0.3 eV, the lowest energy that is looked at, so no onset is given. A clear window, in which it stays under 1 just above the plasmon, is looked for only where the plasmon lies under 5 eV.", "At 633 nm, by axis, ε is −12 + 18i at 28° from c, −5.4 + 13i at 55° from a and −4.0 + 18i along b. Depending on the polarisation, the reflectance runs from 57 to 67%, a contrast of 11 points by the unrounded values.", "The absorption of a small sphere of it in water has no strong, clear peak between 0.5 and 5 eV, but rises to 83 μm² per μm³ by 5 eV. The sphere's plasmon needs ε₁ near −3.5 and a small ε₂.", "From 4.56 eV to 5.64 eV, ε₁ is negative for one polarisation and positive for another. But to count as hyperbolic it has to be larger in size than ε₂ in both, and no such range is 0.05 eV wide. Within that stretch it comes nearest at 4.96 eV, where ε is −2.0 + 4.9i at 12° from c and 0.57 + 4.9i along b."]}, "run_times": {"this_property": ["r²SCAN single point with independent-particle optics (9 atoms, 270 k-points, 147 bands, k·p interpolation between the k-points): 2.5 min on 4 vCPUs (Intel Xeon)."]}}